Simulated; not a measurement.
{"material": "amorphous SiO₂/largely crystalline HfO₂ with an oxide layer of 75% Mg and 25% V", "family": "dipole layers between amorphous silica and largely crystalline hafnia", "design": {"dopant": "V", "codopant": "Mg", "share": 75}, "added_cations_1e14_per_cm2": {"Mg": 5.44, "V": 1.81}, "method": "Learned potentials made this structure. NEP89 quenched the two films, and PET-MAD relaxed them, and then, with every mass set to 25 u, melted the middle of the stack at 5000 K, held it at 3200 K for 4.5 ps, cooled it to 1400 K in 9 ps and then to 100 K, and relaxed it. r²SCAN at 500 eV (PAW, Γ point, dipole correction) then relaxed it for up to 12 steps, towards 0.12 eV/Å. Atoms tagged 0 stayed where the potentials put them, and those tagged 2 moved as one body. The undoped stacks' and crystalline oxides' values were calculated beforehand in the DFT code, with the same PAW files. A threshold shift is the vacuum step of a blank, which is the same stack with a layer of HfO₂, less this stack's.", "check_against_measurements": "This method missed its check: for six elements, differences between mean shifts were 0.32 V off, where 0.25 was allowed and predicting no change gives 0.44. That supports a large change's direction, and not its size. The other quantities are unchecked. No measured shift was compared for V.", "limits": "There is no silicon channel, gate metal or fixed charge, and the layer was put at the interface by hand. The potentials have no explicit long-range electrostatics. PET-MAD's energies favour large dipoles more than r²SCAN's do, so it probably exaggerates differences between layers. The slab's free faces can set its gap. The melt's height is fixed by an assumed volume for each oxide, which the added thickness mostly repeats.", "note": "This is one small glass. Its step scatters from glass to glass by 0.6 to 1.2 V, depending on the layer, so only the mean of many is a prediction. A state's shares are as the DFT code divides it among the atoms, and another division would give other shares.", "zero_of_the_shifts": "The blank only adds HfO₂ to HfO₂, which should shift nothing, yet its vacuum step lies 0.26 ± 0.05 V from that of the stack with no layer, for an unknown cause. So the zero of these shifts is unsure by about that much, and those from the blank were mostly more negative than the measured ones.", "threshold_shift_of_all_cells_V": {"mean": -0.298, "standard_error": 0.081, "cells": 127, "mean_from_the_stack_with_no_layer": -0.029}, "r2SCAN": {"vacuum_step_hafnia_less_silica_eV": -1.722, "slab_gap_eV": 2.092, "highest_filled_state_shares": {"Si": 0.03, "O": 0.95, "Hf": 0.01, "Mg": 0.01, "V": 0.0}, "lowest_empty_state_shares": {"Si": 0.0, "O": 0.26, "Hf": 0.02, "Mg": 0.0, "V": 0.72}, "threshold_shift_V": 0.871, "largest_force_left_eV_per_angstrom": 0.093, "dopants": {"Mg": {"effective_coordination_number": 4.06, "oxygen_bond_angstrom": 2.001, "share_of_its_oxygens_on_Si": 0.52, "share_of_its_oxygens_on_Hf": 0.48}, "V": {"effective_coordination_number": 4.19, "oxygen_bond_angstrom": 1.74, "share_of_its_oxygens_on_Si": 0.11, "share_of_its_oxygens_on_Hf": 0.78}}, "Si_O_Si_bridges": 40, "oxygens_on_one_Si": 16, "O_O_bonds": 0}, "structure_from_the_learned_potentials": {"cell_angstrom": [10.5, 10.5, 29.0], "elements": "Si O Si O O O O O O Si O O O O Si Si O Si O Si O O O O Si O Si Si O O Si O O Si Si Si O O O Si O Si O O O Si Si Si Si O O O O O O O O O O O Si Si O O Si O O Si O O O O O O O Hf Hf O O Hf O O O Hf O O Hf O Hf O O Hf O Hf O O Hf Hf O O Hf O O Hf O O O O Hf Hf Hf O O O O O Hf O Hf O O O O O O O O Hf Hf O O O Hf Hf Hf O O O O O O Hf Hf O O O O Mg O Mg V Mg Mg O O O Mg O O O Mg O V", "tags": "0001010000110101000111100111100111110110010100100001100100011101111000111121211111212121212121111122121121212222111221222221121112212212122212221111111111111111111", "positions_angstrom": [[9.522, 5.212, 6.647], [1.116, 10.161, 7.858], [8.882, 2.516, 6.64], [2.44, 7.164, 12.017], [2.77, 6.05, 5.815], [6.433, 4.938, 18.044], [8.828, 3.955, 5.864], [6.67, 3.954, 9.213], [2.35, 8.626, 5.933], [1.227, 9.735, 6.268], [3.126, 4.742, 12.892], [7.429, 6.803, 13.286], [7.623, 1.512, 6.373], [4.062, 8.299, 10.281], [9.323, 7.994, 6.587], [2.897, 4.853, 9.39], [2.025, 3.406, 5.552], [4.542, 7.228, 9.098], [2.175, 1.933, 7.603], [2.663, 0.638, 12.925], [8.085, 1.524, 10.313], [0.118, 1.226, 9.413], [2.003, 2.2, 12.45], [5.944, 7.46, 8.279], [6.15, 8.318, 6.899], [8.103, 2.147, 16.194], [10.407, 4.866, 16.656], [10.335, 8.173, 9.668], [2.81, 0.702, 9.789], [8.635, 5.38, 8.015], [1.447, 2.0, 6.146], [4.213, 8.455, 16.56], [4.178, 0.938, 12.578], [6.159, 7.829, 13.123], [0.046, 5.33, 10.606], [2.2, 3.755, 12.021], [1.71, 0.561, 5.425], [2.294, 9.785, 12.058], [6.268, 9.127, 12.258], [3.375, 7.465, 6.383], [9.518, 6.581, 5.805], [5.43, 4.695, 16.725], [7.717, 8.217, 6.479], [4.211, 5.753, 9.722], [3.365, 7.484, 8.008], [2.111, 4.739, 6.529], [3.27, 6.41, 13.221], [8.258, 4.146, 8.99], [6.875, 0.624, 7.54], [3.033, 4.495, 7.824], [9.944, 7.774, 8.093], [9.688, 0.308, 14.831], [0.695, 4.557, 12.002], [5.924, 9.937, 6.992], [8.842, 2.826, 8.238], [9.504, 9.486, 10.184], [4.935, 7.755, 5.928], [0.576, 4.932, 7.027], [10.242, 9.147, 5.899], [1.411, 8.428, 9.955], [9.156, 0.472, 9.557], [6.668, 2.291, 9.814], [5.98, 1.523, 8.532], [5.768, 2.145, 11.091], [2.598, 8.497, 11.069], [9.264, 4.38, 10.272], [9.99, 6.851, 10.619], [1.67, 0.915, 8.755], [10.326, 1.927, 6.269], [8.086, 10.448, 8.385], [2.927, 3.613, 10.512], [1.376, 5.376, 9.656], [0.446, 6.173, 17.454], [7.108, 1.208, 13.985], [1.396, 4.658, 23.57], [3.056, 10.369, 16.216], [8.401, 6.102, 22.04], [2.178, 3.572, 18.55], [6.139, 5.519, 15.563], [10.192, 9.409, 16.256], [2.274, 0.473, 14.462], [1.314, 0.921, 19.909], [6.644, 2.267, 21.564], [10.386, 6.983, 19.275], [1.39, 2.214, 23.508], [9.912, 8.596, 18.119], [3.145, 3.51, 23.147], [2.993, 7.154, 18.476], [6.646, 3.517, 23.151], [1.393, 5.864, 19.996], [4.899, 9.908, 23.567], [3.03, 1.745, 19.09], [10.143, 7.51, 21.549], [3.167, 5.18, 19.166], [5.288, 8.803, 19.48], [6.591, 10.41, 17.337], [10.25, 10.125, 19.457], [6.231, 3.902, 19.735], [6.649, 10.237, 21.754], [8.402, 9.914, 23.565], [6.731, 7.352, 19.24], [3.149, 4.981, 21.755], [3.878, 5.202, 17.136], [6.589, 0.02, 19.316], [10.146, 10.236, 21.743], [5.099, 5.953, 19.968], [3.144, 2.26, 21.559], [9.077, 8.082, 15.488], [4.899, 0.851, 22.045], [10.149, 8.763, 23.133], [1.397, 0.848, 22.032], [10.138, 2.264, 21.553], [1.58, 8.924, 16.23], [5.12, 3.168, 16.337], [8.466, 6.256, 19.816], [8.397, 2.222, 23.516], [4.899, 6.099, 22.044], [4.414, 3.456, 19.541], [3.15, 8.762, 23.137], [6.659, 7.515, 21.558], [3.153, 7.508, 21.554], [3.151, 10.233, 21.746], [4.893, 4.66, 23.575], [4.843, 0.897, 19.952], [2.914, 1.68, 17.029], [1.399, 7.466, 23.502], [3.064, 10.191, 18.365], [8.856, 2.176, 18.028], [7.754, 6.648, 15.224], [8.409, 7.471, 23.515], [6.648, 4.987, 21.761], [1.126, 8.652, 19.896], [8.397, 0.855, 22.038], [1.398, 6.094, 22.036], [3.197, 8.685, 19.608], [4.892, 2.217, 23.521], [7.871, 8.952, 19.592], [4.904, 7.467, 23.513], [8.398, 4.665, 23.572], [10.148, 4.981, 21.751], [6.289, 8.353, 14.768], [6.654, 8.764, 23.143], [10.144, 3.511, 23.143], [1.4, 9.908, 23.558], [8.585, 0.859, 19.843], [10.087, 0.605, 17.65], [6.986, 2.344, 18.746], [2.609, 7.108, 16.482], [9.393, 2.815, 13.706], [10.49, 4.35, 14.035], [5.762, 9.009, 16.29], [3.924, 1.789, 10.788], [6.046, 0.533, 12.453], [4.966, 0.038, 15.542], [9.712, 3.897, 17.779], [2.659, 6.603, 14.655], [2.801, 3.538, 16.527], [1.05, 4.141, 15.739], [9.312, 5.267, 15.452], [4.808, 6.93, 13.031], [6.125, 1.565, 15.975], [6.755, 7.727, 17.209], [8.647, 1.619, 14.571]]}, "structure_after_r2SCAN": {"cell_angstrom": [10.5, 10.5, 29.0], "elements": "Si O Si O O O O O O Si O O O O Si Si O Si O Si O O O O Si O Si Si O O Si O O Si Si Si O O O Si O Si O O O Si Si Si Si O O O O O O O O O O O Si Si O O Si O O Si O O O O O O O Hf Hf O O Hf O O O Hf O O Hf O Hf O O Hf O Hf O O Hf Hf O O Hf O O Hf O O O O Hf Hf Hf O O O O O Hf O Hf O O O O O O O O Hf Hf O O O Hf Hf Hf O O O O O O Hf Hf O O O O Mg O Mg V Mg Mg O O O Mg O O O Mg O V", "tags": "0001010000110101000111100111100111110110010100100001100100011101111000111121211111212121212121111122121121212222111221222221121112212212122212221111111111111111111", "positions_angstrom": [[9.522, 5.212, 6.647], [1.116, 10.161, 7.858], [8.882, 2.516, 6.64], [2.387, 7.11, 11.934], [2.77, 6.05, 5.815], [6.277, 4.882, 17.873], [8.828, 3.955, 5.864], [6.67, 3.954, 9.213], [2.35, 8.626, 5.933], [1.227, 9.735, 6.268], [3.099, 4.698, 12.832], [7.358, 6.781, 13.178], [7.623, 1.512, 6.373], [4.045, 8.298, 10.267], [9.323, 7.994, 6.587], [2.875, 4.869, 9.378], [2.025, 3.406, 5.552], [4.542, 7.228, 9.098], [2.175, 1.933, 7.603], [2.569, 0.63, 12.849], [8.082, 1.531, 10.306], [0.116, 1.232, 9.405], [1.91, 2.194, 12.389], [5.944, 7.46, 8.279], [6.15, 8.318, 6.899], [7.982, 2.139, 16.033], [10.258, 4.805, 16.537], [10.317, 8.181, 9.657], [2.801, 0.698, 9.797], [8.635, 5.38, 8.015], [1.447, 2.0, 6.146], [4.107, 8.418, 16.45], [4.091, 0.951, 12.539], [6.081, 7.787, 12.998], [0.026, 5.352, 10.578], [2.138, 3.742, 11.978], [1.71, 0.561, 5.425], [2.248, 9.74, 12.024], [6.158, 9.086, 12.13], [3.375, 7.465, 6.383], [9.518, 6.581, 5.805], [5.276, 4.678, 16.55], [7.717, 8.217, 6.479], [4.197, 5.753, 9.721], [3.365, 7.484, 8.008], [2.111, 4.739, 6.529], [3.215, 6.36, 13.139], [8.258, 4.146, 8.99], [6.875, 0.624, 7.54], [3.033, 4.495, 7.824], [9.944, 7.774, 8.093], [9.575, 0.3, 14.694], [0.657, 4.571, 11.968], [5.924, 9.937, 6.992], [8.842, 2.826, 8.238], [9.505, 9.498, 10.184], [4.935, 7.755, 5.928], [0.576, 4.932, 7.027], [10.242, 9.147, 5.899], [1.397, 8.416, 9.908], [9.153, 0.48, 9.553], [6.665, 2.295, 9.81], [5.98, 1.523, 8.532], [5.746, 2.133, 11.071], [2.568, 8.469, 11.03], [9.258, 4.387, 10.265], [9.967, 6.864, 10.609], [1.67, 0.915, 8.755], [10.326, 1.927, 6.269], [8.086, 10.448, 8.385], [2.874, 3.611, 10.475], [1.355, 5.398, 9.632], [0.316, 6.116, 17.308], [6.975, 1.125, 13.875], [1.223, 4.629, 23.41], [2.937, 10.343, 16.099], [8.229, 6.074, 21.88], [2.021, 3.545, 18.407], [5.973, 5.539, 15.407], [10.072, 9.377, 16.107], [2.14, 0.477, 14.374], [1.135, 0.879, 19.754], [6.472, 2.238, 21.404], [10.234, 6.94, 19.117], [1.217, 2.185, 23.348], [9.77, 8.544, 17.961], [2.972, 3.481, 22.987], [2.827, 7.131, 18.346], [6.473, 3.488, 22.991], [1.232, 5.826, 19.847], [4.726, 9.879, 23.407], [2.856, 1.717, 18.951], [9.97, 7.481, 21.39], [3.008, 5.151, 19.017], [5.138, 8.775, 19.325], [6.484, 10.377, 17.191], [10.057, 10.07, 19.305], [6.071, 3.866, 19.571], [6.476, 10.208, 21.594], [8.229, 9.886, 23.405], [6.582, 7.337, 19.096], [2.976, 4.952, 21.595], [3.73, 5.17, 17.003], [6.426, 0.003, 19.174], [9.973, 10.207, 21.583], [4.947, 5.918, 19.808], [2.971, 2.231, 21.399], [8.992, 8.038, 15.327], [4.727, 0.822, 21.885], [9.976, 8.734, 22.973], [1.224, 0.819, 21.872], [9.965, 2.235, 21.393], [1.458, 8.893, 16.102], [4.971, 3.158, 16.125], [8.302, 6.227, 19.661], [8.225, 2.193, 23.356], [4.727, 6.07, 21.884], [4.261, 3.418, 19.396], [2.978, 8.733, 22.977], [6.487, 7.486, 21.398], [2.98, 7.479, 21.394], [2.978, 10.204, 21.586], [4.72, 4.631, 23.415], [4.67, 0.863, 19.799], [2.793, 1.657, 16.9], [1.226, 7.438, 23.343], [2.902, 10.161, 18.233], [8.693, 2.138, 17.88], [7.63, 6.628, 15.125], [8.236, 7.442, 23.355], [6.476, 4.958, 21.601], [0.964, 8.621, 19.752], [8.224, 0.826, 21.878], [1.226, 6.065, 21.876], [3.028, 8.662, 19.472], [4.719, 2.188, 23.361], [7.727, 8.938, 19.45], [4.732, 7.438, 23.353], [8.226, 4.636, 23.412], [9.975, 4.952, 21.591], [6.18, 8.342, 14.636], [6.482, 8.736, 22.983], [9.972, 3.482, 22.983], [1.227, 9.879, 23.398], [8.414, 0.838, 19.702], [9.909, 0.561, 17.506], [6.81, 2.299, 18.575], [2.469, 7.087, 16.362], [9.219, 2.788, 13.521], [10.313, 4.311, 13.916], [5.648, 8.978, 16.16], [3.9, 1.833, 10.759], [5.938, 0.479, 12.347], [4.833, 0.007, 15.421], [9.567, 3.849, 17.671], [2.58, 6.562, 14.557], [2.664, 3.505, 16.371], [0.885, 4.076, 15.605], [9.146, 5.212, 15.361], [4.745, 6.874, 12.928], [5.99, 1.552, 15.806], [6.668, 7.703, 17.061], [8.511, 1.585, 14.418]]}, "run_times": ["melt and quench of 2 cells with the learned potential PET-MAD, 64 runs (163 atoms): 3,228 to 6,364 s each on 4 vCPUs (AMD EPYC, Intel Xeon).", "r²SCAN relaxation, 128 runs (163 atoms): 107 to 753 s each on 16 vCPUs (AMD EPYC, Intel Xeon).", "HSE06 single point, 4 runs (163 atoms): 547 to 902 s each on 16 vCPUs (AMD EPYC, Intel Xeon)."]}